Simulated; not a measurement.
{"formula": "AuSbSe", "space_group": "Pc", "property": "refractive index and optical absorption", "method": {"name": "r²SCAN+rVV10 by independent particles, moved to HSE06's gap, without excitons, local fields, phonons or spin–orbit coupling", "program": "dft", "known_error": "In our tests on 54 crystals with direct gaps over 1.2 eV, it missed the refractive index measured below the gap by 3% on average, while Abbe numbers were about a quarter too high, and absorption near the edge was often only half the measured."}, "notes": ["Local fields would lower the index and the absorption most for light polarised perpendicular to its layers. In our tests on four layered semiconductors, that index less the one within the layers was 0.2 to 0.6 too high, so a large birefringence may be half the real one, and a small one many times too small or of the wrong sign. If p, d or f levels of Au and Sb form a band edge, spin–orbit coupling mixes them, which can brighten a weak or forbidden transition, though not one that parity forbids, and can shrink the spread between polarisations.", "Coordinates of k are in the reciprocal axes of the conventional cell.", "The remaining notes are on the crystal's structure and ground state.", "Without spin–orbit coupling, a narrow gap in r²SCAN+rVV10 of a compound of Sb, Te, Hg or Tl can be too wide as well as too narrow."], "caution": "Some of these results are doubtful; see the notes after them.", "structure": {"cell": {"a": 4.513, "b": 6.054, "c": 6.16, "beta": 112.04}, "sites": [["Au", "2a", 0, 0.2484, 0], ["Sb", "2a", 0.2379, 0.1441, 0.6781], ["Se", "2a", 0.8192, 0.3596, 0.3332]], "relaxed_in": "r²SCAN+rVV10", "starting_structure": "a calculated one from the Alexandria database"}, "values": {"refractive_index_at_long_wavelengths": 4.07, "electronic_permittivity": 16.6, "refractive_index_at_589_nm": 4.8, "refractive_index_at_589_nm_by_polarisation": {"at 5° from a": 3.7, "along b": 5.07, "nearly perpendicular to the ab plane": 5.53}, "birefringence_at_long_wavelengths": 0.87, "birefringence_at_589_nm": 1.828, "abbe_number": null, "onset_of_direct_absorption_at_1_per_μm_eV": 0.84, "onset_above_band_gap_eV": 0.17, "onset_of_direct_absorption_at_10_per_μm_eV": 1.52, "direct_absorption_at_589_nm_per_μm": 36, "efficiency_of_an_ideal_solar_cell_0.5_μm_thick_by_direct_absorption_percent": 19.2}, "ground_state": {"method": "r²SCAN+rVV10", "program": "dft", "energy_above_hull_meV_per_atom": 47, "magnetic_order": "none"}, "notes_on_the_results": {"notes": ["Every transition is moved up by 0.22 eV, which makes the least direct gap 0.75 eV, as in HSE06. The band gap in HSE06 is 0.67 eV, and without phonons nothing is absorbed between the two.", "The transition across r²SCAN+rVV10's least direct gap, at a point near k = (0, 0.33, 0), is weak: its Kane energy 2|p|²/m is 0.23 eV, as a mean over polarisations. The first transition at that point whose mean Kane energy is 1 eV or more lies 2.00 eV higher.", "Some polarisation reaches 1 per μm at 0.79 eV, and at 1.10 eV all of them do, a spread of 0.31 eV. The first polarisation lies nearly perpendicular to the ab plane and the last nearly perpendicular to the bc plane, 65° apart.", "Up to 8 eV, the mean ε₂, smoothed by 0.1 eV, has a peak of 20 at 2.4 eV.", "Light of 589 nm lies above the direct gap, so the index there is the real part of a complex one, which we haven't tested and which can change fast with the wavelength. The mean index doesn't rise from 656 nm to 486, where it is 4.71 and 4.16, so it has no Abbe number.", "Sunlight (AM1.5G) offers 61.1 mA/cm² above the band gap of 0.67 eV, of which a film 500 nm thick on a mirror, with no reflection at its front, absorbs 52.8 by direct transitions. With only the radiative loss of a perfect absorber with that gap, a film's efficiency would be 19.2%.", "Spin–orbit coupling, which is left out, narrows the least direct gap by 0.12 eV, and may move the onsets by as much.", "The onsets share the error of HSE06's gap. In our tests on 27 semiconductors to which it gave under 1 eV, HSE06 missed the measured gap by 0.2 eV on average.", "The remaining notes are on the crystal's structure and ground state.", "Another structure of this formula, one built by analogy with a form of AuSbTe, in space group C2/c, lies 46 meV per atom below the crystal."]}, "run_times": {"this_property": ["HSE06 single point with band energies (6 atoms, 135 k-points, bands at 10 k-points): 35 s on 16 vCPUs (AMD EPYC).", "r²SCAN+rVV10 single point with independent-particle optics (6 atoms, 210 k-points, 105-point k-mesh for the optics, 79 bands, k·p interpolation between the k-points): 48 s on 4 vCPUs (AMD EPYC).", "r²SCAN+rVV10 single point with independent-particle optics (6 atoms, 210 k-points, 1 k-point for the optics, 10 empty bands): 38 s on 4 vCPUs (AMD EPYC).", "Together these used 15 vCPU-minutes."]}}